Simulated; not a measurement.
{"material": "Hf0.5Zr0.5O2 with Mg on 3.12% of the cation sites, compensating vacancies on 1.56% of the O sites and uncompensated vacancies on 1.56% of the O sites, stress-free", "series": ["Hf0.5Zr0.5O2 with 1 Mg on cation sites, 1 anion vacancy and n uncompensated anion vacancies, in a cell of 32 formula units, stress-free: the number n changes", "Fluorite oxides with 1 Mg on cation sites, 1 anion vacancy and 1 uncompensated anion vacancy, in a cell of 32 formula units, stress-free: the host changes", "Hf0.5Zr0.5O2 with 1 X on cation sites, 1 anion vacancy and 1 uncompensated anion vacancy, in a cell of 32 formula units, stress-free: the element X changes"], "method": "Plane-wave PAW DFT in our DFT code, with static nuclei, in a neutral periodic cell of 32 formula units, Zr16Hf15MgO62. Structures were searched with the learned potential PET-MAD, which also proposed the steps, and relaxed on r²SCAN+rVV10's forces at the k-point (¼, ¼, ¼). Values in r²SCAN, PBEsol and LDA are each relaxed again in that functional, on its own lattice, and HSE06's are single points on the r²SCAN+rVV10 structures. Energies, gaps and charges are taken on four k-points that include Γ, after a search for lower electronic states, which also tries spin in the main method, and in the others if the gap is narrow. A gap is between the last filled and the first empty level there, a defect's included. The smooth cutoff is centred at 570 eV, or 510 eV in HSE06. The cell's edges are free and its angles held. The polar phase's long axis is a, its polar and spacer layers alternate along b, and its polar axis is c. Space groups are those of the pure oxides. The starting state was tested for a plateau by relaxing its atoms further, towards 0.001 eV/Å, and then its cell if they moved, and any fall of over 0.5 meV per formula unit was kept. The reversed states and any minimum on a route weren't tested so. The cations are in one fixed quasi-random arrangement. Coordinations are Hoppe's effective ones, with their weighted bond lengths. The dopants' and vacancies' sites aren't searched again in the reversed state, so it can differ in energy. Uniform reversal is a climbing elastic band on which the rows of anions along c are held in step, as is the ions' net shift along a and b. The atoms are otherwise free. A barrier is its top over the starting state. That top wasn't tested for a second unstable direction, so a lower way may lie beside it. The polarisation is half the charge that a reversal moves along c, by Berry phases. Those phases, and the images' and the reversed state's energies, are at (¼, ¼, ¼). The steepest slope is the field along c at which the band's own path would run downhill throughout. Nothing is relaxed in a field, so it only estimates the intrinsic coercive field. Real films switch by nuclei and moving walls, at lower fields.", "known_errors": ["The checks against measurements give mean differences, for r²SCAN+rVV10 unless another method is named. Our marks were set beforehand. A value's is in brackets, and changes between compositions or stresses have to be within 50% of their size, with 80% going the right way.", "The polarisation by the tetragonal route, against spontaneous ones inferred from Y-doped HfO2 films: 12% off on 3 values (mark 20%). This met our marks.", "That polarisation, against √3 times the remanent one of (111) HfO2 films with Ce, Y or Zr: 2.1 times as large on 5 values (mark 20%); the changes are 46% off; 2 of 2 go the right way. This missed our marks. A remanent value counts only the part of a film that is polar and switches.", "The steepest slope of a uniform reversal's energy against its polarisation, on the route where it's least, against the coercive fields along c of (111) HfO2 films with Ce, Y or Zr: 7.7 times as large on 5 values (mark 50%). This missed our marks. Films switch by nuclei and moving walls.", "Barriers have no measured values. Other dopants weren't checked, nor the effects of vacancies or strain.", "VASP's r²SCAN+rVV10 differs by 4% on 22 barriers (of 74 meV per formula unit on average).", "In undoped crystals, on 24 barriers (of 106 meV per formula unit on average), the differences from the RPA are 5% for r²SCAN+rVV10, 7% for r²SCAN, 5% for PBEsol, 9% for LDA and 12% for HSE06.", "The free path is searched twice, the second time harder, and the lower sound one is kept. ", "Our DFT code warns that the Berry phases' mesh is coarse, but 2×2×4 k-points changed 15 polarisations by 0.3% at most.", "Another quasi-random arrangement of the dopants changed 48 uniform barriers by 11% on average, and 37 meV per formula unit at most."], "starting_state": {"r²SCAN+rVV10": {"a_b_c_A": [5.227, 5.04, 5.069], "volume_per_cation_site_A3": 33.39, "by_element": {"Mg": {"coordination": 5.6, "bond_A": 2.121, "bader_charge_e": 1.77}, "Hf": {"coordination": 6.7, "bond_A": 2.126, "bader_charge_e": 2.73}, "Zr": {"coordination": 6.4, "bond_A": 2.142, "bader_charge_e": 2.61}, "O": {"coordination": 3.4, "bond_A": 2.134, "bader_charge_e": -1.36}}, "mean_anion_shifts_from_fluorite_A": {"tetragonal_along_a": 0.336, "polar_along_c": 0.271, "antipolar_along_c": 0.262}}, "gap_eV": {"r²SCAN+rVV10": 1.75, "HSE06": 2.4}}, "uniform_reversal": {"by the tetragonal structure": {"motion": "The threefold oxygens go back through their fluorite sites, and the same layers end polar.", "barrier_meV_per_formula_unit": {"r²SCAN+rVV10": 52.3, "r²SCAN": 51.4, "PBEsol": 49.9, "LDA": 47.6, "HSE06": 48.6}, "polarisation_uC_per_cm2": {"r²SCAN+rVV10": 50.0, "r²SCAN": 48.3, "PBEsol": 50.7, "LDA": 52.6}, "steepest_slope_as_a_field_there_and_back_MV_per_cm": {"r²SCAN+rVV10": [9.6, 10.8], "r²SCAN": [10.3, 10.2], "PBEsol": [9.2, 10.4], "LDA": [9.0, 10.2]}, "reversed_state's_energy_meV_per_formula_unit": {"r²SCAN+rVV10": 14.3, "r²SCAN": 13.8, "PBEsol": 12.5, "LDA": 13.9}, "r²SCAN+rVV10": {"tetragonal_minimum": "yes", "anions'_mean_travel_against_the_cations_A": 0.545, "effective_charge_of_an_anion_over_that_travel_e": -1.97, "images": {"charge_switched_uC_per_cm2": [0.0, 5.3, 11.5, 18.7, 28.5, 34.7, 41.6, 58.6, 72.4, 80.1, 87.1, 93.7, 99.9], "energy_meV_per_formula_unit": [0.0, 4.1, 15.2, 28.7, 36.0, 34.8, 33.0, 42.7, 52.3, 47.8, 35.2, 20.7, 14.3], "largest_force_left_eV_per_A": 0.08}}, "top": {"r²SCAN+rVV10": {"a_b_c_A": [5.21, 5.066, 5.074], "volume_per_cation_site_A3": 33.47, "by_element": {"Mg": {"coordination": 5.4, "bond_A": 2.104, "bader_charge_e": 1.77}, "Hf": {"coordination": 6.3, "bond_A": 2.12, "bader_charge_e": 2.73}, "Zr": {"coordination": 6.2, "bond_A": 2.137, "bader_charge_e": 2.62}, "O": {"coordination": 3.2, "bond_A": 2.128, "bader_charge_e": -1.36}}, "mean_anion_shifts_from_fluorite_A": {"tetragonal_along_a": 0.292, "polar_along_c": -0.116, "antipolar_along_c": -0.098}}, "gap_eV": {"r²SCAN+rVV10": 1.66, "HSE06": 2.32}}}, "with the layers changing roles": {"motion": "The spacer layers turn polar as the polar ones turn into spacers. Halfway is the Pbcn structure, or the tetragonal one where the antipolar shift vanishes.", "barrier_meV_per_formula_unit": {"r²SCAN+rVV10": 54.3, "r²SCAN": 53.0, "PBEsol": 52.7, "LDA": 51.4, "HSE06": 51.2}, "polarisation_uC_per_cm2": {"r²SCAN+rVV10": 49.4, "r²SCAN": 47.5, "PBEsol": 50.0, "LDA": 52.0}, "steepest_slope_as_a_field_there_and_back_MV_per_cm": {"r²SCAN+rVV10": [10.7, 9.0], "r²SCAN": [10.2, 8.7], "PBEsol": [10.2, 8.7], "LDA": [9.4, 8.6]}, "reversed_state's_energy_meV_per_formula_unit": {"r²SCAN+rVV10": 22.2, "r²SCAN": 21.4, "PBEsol": 22.4, "LDA": 24.2}, "antipolar_shift_near_halfway_A": {"r²SCAN+rVV10": 0.01, "r²SCAN": 0.02, "PBEsol": 0.01, "LDA": 0.01}, "r²SCAN+rVV10": {"anions'_mean_travel_against_the_cations_A": 0.532, "effective_charge_of_an_anion_over_that_travel_e": -2.0, "images": {"charge_switched_uC_per_cm2": [0.0, 3.6, 7.8, 12.4, 18.6, 26.0, 33.1, 39.5, 44.2, 47.2, 54.0, 63.8, 72.0, 79.4, 86.3, 92.7, 98.9], "energy_meV_per_formula_unit": [0.0, 1.9, 8.5, 18.2, 31.0, 38.7, 39.8, 37.8, 37.1, 37.5, 40.8, 49.8, 54.2, 49.8, 38.8, 27.3, 22.2], "largest_force_left_eV_per_A": 0.08}}, "top": {"r²SCAN+rVV10": {"a_b_c_A": [5.207, 5.069, 5.072], "volume_per_cation_site_A3": 33.47, "by_element": {"Mg": {"coordination": 4.9, "bond_A": 2.085, "bader_charge_e": 1.77}, "Hf": {"coordination": 6.3, "bond_A": 2.117, "bader_charge_e": 2.73}, "Zr": {"coordination": 6.2, "bond_A": 2.141, "bader_charge_e": 2.62}, "O": {"coordination": 3.2, "bond_A": 2.129, "bader_charge_e": -1.36}}, "mean_anion_shifts_from_fluorite_A": {"tetragonal_along_a": 0.29, "polar_along_c": -0.112, "antipolar_along_c": 0.093}}, "gap_eV": {"r²SCAN+rVV10": 1.55, "HSE06": 2.21}}}, "across the cation planes": {"motion": "The threefold oxygens go on through a plane of cations, by the Pbcm structure. That moves charge the opposite way to the other two routes.", "barrier_meV_per_formula_unit": {"r²SCAN+rVV10": 141.8, "r²SCAN": 153.6, "PBEsol": 142.7, "LDA": 139.3, "HSE06": 170.1}, "polarisation_uC_per_cm2": {"r²SCAN+rVV10": 66.5, "r²SCAN": 67.8, "PBEsol": 66.3, "LDA": 66.3}, "steepest_slope_as_a_field_there_and_back_MV_per_cm": {"r²SCAN+rVV10": [15.5, 14.9], "r²SCAN": [16.6, 16.0], "PBEsol": [16.1, 15.5], "LDA": [16.0, 15.3]}, "reversed_state's_energy_meV_per_formula_unit": {"r²SCAN+rVV10": 7.5, "r²SCAN": 7.0, "PBEsol": 6.6, "LDA": 7.7}, "r²SCAN+rVV10": {"anions'_mean_travel_against_the_cations_A": 0.714, "effective_charge_of_an_anion_over_that_travel_e": -2.0, "images": {"charge_switched_uC_per_cm2": [0.0, 10.0, 22.6, 37.0, 52.0, 67.6, 85.6, 101.0, 113.7, 123.7, 133.0], "energy_meV_per_formula_unit": [0.0, 12.7, 48.5, 93.6, 128.5, 141.8, 124.4, 85.2, 46.2, 19.1, 7.5], "largest_force_left_eV_per_A": 0.07}}, "top": {"r²SCAN+rVV10": {"a_b_c_A": [5.267, 5.0, 4.957], "volume_per_cation_site_A3": 32.64, "by_element": {"Mg": {"coordination": 5.0, "bond_A": 2.023, "bader_charge_e": 1.76}, "Hf": {"coordination": 6.2, "bond_A": 2.115, "bader_charge_e": 2.72}, "Zr": {"coordination": 5.9, "bond_A": 2.122, "bader_charge_e": 2.6}, "O": {"coordination": 3.1, "bond_A": 2.105, "bader_charge_e": -1.35}}, "mean_anion_shifts_from_fluorite_A": {"tetragonal_along_a": 0.359, "polar_along_c": 0.621, "antipolar_along_c": 0.621}, "bader_electrons_in_basins_with_no_nucleus": 0.17}, "gap_eV": {"r²SCAN+rVV10": 1.51, "HSE06": 2.17}}}}, "easiest_uniform_route": {"r²SCAN+rVV10": "by the tetragonal structure or with the layers changing roles (within 2 meV)", "r²SCAN": "by the tetragonal structure or with the layers changing roles (within 2 meV)", "PBEsol": "by the tetragonal structure", "LDA": "by the tetragonal structure", "HSE06": "by the tetragonal structure"}, "lowest_free_path_found": {"no_result": "PET-MAD would relax an uncompensated vacancy as a charged one, so it searched for a free path with those filled. "}, "changes": {"from": "Hf0.5Zr0.5O2 with Mg on 3.12% of the cation sites and compensating vacancies on 1.56% of the O sites, stress-free", "the barrier to uniform reversal by the tetragonal structure, in meV per formula unit": {"r²SCAN+rVV10": 4.0, "r²SCAN": 2.6, "PBEsol": 4.0, "LDA": 5.4, "HSE06": 2.2, "methods_agree_on_the_sign": "yes"}, "the barrier to uniform reversal with the layers changing roles, in meV per formula unit": "Not compared, as the two cases' bands pass by different structures halfway.", "the barrier to uniform reversal across the cation planes, in meV per formula unit": {"r²SCAN+rVV10": -1.8, "r²SCAN": -1.1, "PBEsol": -3.4, "LDA": -4.5, "HSE06": -1.4, "methods_agree_on_the_sign": "too close to tell"}, "the polarisation that reverses by the tetragonal structure, in μC/cm²": {"r²SCAN+rVV10": 0.4, "r²SCAN": 0.4, "PBEsol": 0.4, "LDA": 0.5, "methods_agree_on_the_sign": "yes"}, "the polarisation that reverses across the cation planes, in μC/cm²": {"r²SCAN+rVV10": 0.2, "r²SCAN": 0.3, "PBEsol": 0.3, "LDA": 0.3, "methods_agree_on_the_sign": "too close to tell"}}, "r²SCAN+rVV10_structure_at_the_top_by_the_tetragonal_structure": {"cell_A": [[10.419, 0.0, 0.0], [0.0, 10.131, 0.0], [0.0, 0.0, 10.148]], "fractional_positions": {"Mg": "0.9999 0.0177 0.0405", "Hf": "0.9887 0.0016 0.5286; 0.0051 0.2371 0.7814; 0.9921 0.4939 0.5174; 0.0114 0.7556 0.2656; 0.2339 0.2444 0.5292; 0.2438 0.7504 0.5252; 0.5047 0.2489 0.2768; 0.5079 0.2527 0.7767; 0.4895 0.5061 0.0318; 0.4872 0.5027 0.5221; 0.5073 0.7469 0.2812; 0.7416 0.0121 0.7639; 0.7478 0.2418 0.0238; 0.7452 0.2487 0.5171; 0.7418 0.7423 0.0337", "Zr": "0.0051 0.2413 0.2721; 0.9949 0.5060 0.0230; 0.0188 0.7274 0.7646; 0.2537 0.0040 0.2728; 0.2558 0.0061 0.7815; 0.2413 0.2483 0.0263; 0.2502 0.5046 0.2748; 0.2596 0.5024 0.7788; 0.2443 0.7565 0.0252; 0.4945 0.0073 0.0293; 0.4868 0.0108 0.5262; 0.5137 0.7475 0.7759; 0.7570 0.9975 0.2653; 0.7544 0.4998 0.2754; 0.7574 0.5015 0.7729; 0.7512 0.7489 0.5252", "O": "0.1469 0.1272 0.1537; 0.1000 0.1128 0.4000; 0.1383 0.1080 0.6481; 0.1084 0.1144 0.9001; 0.0873 0.3670 0.1337; 0.1559 0.3641 0.3843; 0.0796 0.3504 0.6279; 0.1570 0.3652 0.8806; 0.1433 0.6192 0.1341; 0.0989 0.6161 0.3917; 0.1484 0.6143 0.6489; 0.0986 0.8707 0.1308; 0.1664 0.8563 0.3727; 0.0874 0.8513 0.6143; 0.1495 0.8522 0.8689; 0.3957 0.1398 0.1472; 0.3498 0.1386 0.3979; 0.3884 0.1406 0.6500; 0.3568 0.1360 0.8989; 0.3350 0.3971 0.1242; 0.4083 0.3949 0.3714; 0.3314 0.3930 0.6208; 0.4135 0.3922 0.8794; 0.3944 0.6415 0.1476; 0.3510 0.6360 0.3950; 0.4005 0.6390 0.6451; 0.3521 0.6351 0.8976; 0.3443 0.8970 0.1266; 0.4133 0.8921 0.3790; 0.3360 0.8936 0.6277; 0.4129 0.8890 0.8800; 0.6440 0.1164 0.1442; 0.6011 0.1180 0.3947; 0.6383 0.1319 0.6437; 0.6030 0.1160 0.8929; 0.5870 0.3608 0.1293; 0.6524 0.3642 0.3836; 0.5859 0.3772 0.6376; 0.6654 0.3567 0.8781; 0.6398 0.6163 0.1554; 0.6014 0.6209 0.4065; 0.6528 0.6325 0.6571; 0.6074 0.6171 0.9054; 0.5939 0.8622 0.1324; 0.6641 0.8592 0.3793; 0.5940 0.8800 0.6380; 0.6818 0.8612 0.8816; 0.8893 0.1387 0.1483; 0.8499 0.1210 0.3994; 0.8883 0.1332 0.6460; 0.8550 0.1158 0.8937; 0.8346 0.3919 0.1239; 0.9016 0.3745 0.3823; 0.8323 0.3890 0.6249; 0.9105 0.3851 0.8782; 0.8930 0.6314 0.1540; 0.8496 0.6199 0.4058; 0.9007 0.6206 0.6468; 0.8685 0.6496 0.8988; 0.8486 0.8844 0.1215; 0.9097 0.8772 0.3862; 0.8489 0.8817 0.6529"}}, "run_times": ["tighter r²SCAN+rVV10 relaxations of the phases in our DFT code, 4 runs (94 atoms): 65 to 378 s each on 8 vCPUs (AMD EPYC 9755).", "one route's r²SCAN+rVV10 relaxations and elastic bands in our DFT code, with starts and steps from PET-MAD, 3 runs (94 atoms): 2,459 to 4,100 s each on 4 vCPUs (AMD EPYC).", "a search for paths with PET-MAD, and its r²SCAN+rVV10 saddles in our DFT code (94 atoms): 1,332 s on 8 vCPUs (AMD EPYC).", "a search for paths with PET-MAD, and its r²SCAN+rVV10 saddles in our DFT code (94 atoms): 2,437 s on 16 vCPUs (AMD EPYC).", "r²SCAN+rVV10 single points in our DFT code, with a search for lower electronic states and Bader charges (94 atoms): 2,863 s on 8 vCPUs (AMD EPYC).", "the phases, bands and saddle relaxed again in r²SCAN, in our DFT code, with steps from PET-MAD (94 atoms): 5,119 s on 8 vCPUs (AMD EPYC 9755).", "tighter r²SCAN relaxations of the phases in our DFT code (94 atoms): 249 s on 8 vCPUs (AMD EPYC 9755).", "r²SCAN single points in our DFT code, with a search for lower electronic states (94 atoms): 701 s on 8 vCPUs (AMD EPYC 9755).", "the phases, bands and saddle relaxed again in PBEsol, in our DFT code, with steps from PET-MAD (94 atoms): 2,000 s on 8 vCPUs (AMD EPYC 9755).", "tighter PBEsol relaxations of the phases in our DFT code (94 atoms): 330 s on 8 vCPUs (AMD EPYC 9755).", "PBEsol single points in our DFT code, with a search for lower electronic states (94 atoms): 198 s on 8 vCPUs (AMD EPYC 9755).", "the phases, bands and saddle relaxed again in LDA, in our DFT code, with steps from PET-MAD (94 atoms): 3,218 s on 8 vCPUs (AMD EPYC 9755).", "tighter LDA relaxations of the phases in our DFT code (94 atoms): 231 s on 8 vCPUs (AMD EPYC 9755).", "LDA single points in our DFT code, with a search for lower electronic states (94 atoms): 162 s on 8 vCPUs (AMD EPYC 9755).", "HSE06 single points in our DFT code, with a search for lower electronic states (94 atoms): 89 s on one H100.", "r²SCAN+rVV10 single points in our DFT code, with a search for lower electronic states and Berry phases (94 atoms): 1,522 s on 8 vCPUs (AMD EPYC).", "r²SCAN single points in our DFT code, with a search for lower electronic states and Berry phases (94 atoms): 2,548 s on 8 vCPUs (AMD EPYC 9755).", "PBEsol single points in our DFT code, with a search for lower electronic states and Berry phases (94 atoms): 565 s on 8 vCPUs (AMD EPYC 9755).", "LDA single points in our DFT code, with a search for lower electronic states and Berry phases (94 atoms): 631 s on 8 vCPUs (AMD EPYC 9755)."]}